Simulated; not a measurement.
{"formula": "Mg12CuIn3", "space_group": "P4/mmm", "property": "orbital make-up of the electronic states", "method": {"name": "r²SCAN, with Löwdin's projections of the states", "program": "our DFT code", "known_error": "In our tests on 61 crystals, our DFT code and VASP agreed within 0.05 eV on a centre and 1 point on a share nine times in ten, but another choice of orbitals often changes a share by 10 to 60% of itself, and typically moves a centre by 0.1 eV, or by 0.3 for an early metal's d and 0.7 for a metal's p."}, "notes": ["Our DFT code projects the states on free atoms' orbitals, made orthogonal by Löwdin's method, and our own script averages over energy, so counts and shares are approximate.", "A shell's centre is the mean energy of the middle 80% of its filled states, over all its element's atoms, and its marks are the means around their 10% and 90% points. Its count includes its share of the bonds, so a formally empty shell has one too.", "Energies are from the Fermi level, and states are counted down to −12 eV, or −17 for In 5s and In 5p. A shell may have gaps between its marks, so its centre is a mean and needn't be a level. Weight in a distant band can pull a mark far out, and the centre too.", "Densities of states are of both spins, and are converged to about 5%, except beside narrow peaks and in dips. Those at the Fermi level are averaged over about 0.1 eV, so beside a steep edge they take in its tail.", "These states are calculated without spin–orbit coupling, which would split In 5p."], "caution": "Some of these results are doubtful; see the notes after them.", "values": {"filled_shells": {"Cu 3d": {"electrons_per_atom": 9.8, "centre_eV": -2.94, "lower_mark_eV": -3.3, "upper_mark_eV": -2.5}, "In 5s": {"electrons_per_atom": 1.7, "centre_eV": -5.61, "lower_mark_eV": -7.7, "upper_mark_eV": -1.9}, "In 5p": {"electrons_per_atom": 3.6, "centre_eV": -2.5, "lower_mark_eV": -5.2, "upper_mark_eV": -0.5}}, "states_at_the_fermi_level_per_eV_per_atom": 0.36, "mean_states_per_eV_per_atom_in_ranges_from_the_fermi_level": {"−1.5 to 0 eV": 0.36, "−0.3 to 0 eV": 0.38, "0 to 0.3 eV": 0.36, "0 to 1.5 eV": 0.38}, "shares_at_the_fermi_level_percent": {"In 5p": 33, "In 5s": 3, "Cu 3d": 1, "the rest": 63}, "states_at_the_fermi_level_per_eV_per_atom_of_its_element": {"Cu 3d": 0.059, "In 5s": 0.053, "In 5p": 0.64}}, "structure": {"cell": {"a": 4.42, "c": 17.399}, "sites": [["Mg", "1a", 0, 0, 0], ["Mg", "1b", 0, 0, 0.5], ["Mg", "2g", 0, 0, 0.2411], ["Mg", "4i", 0, 0.5, 0.1118], ["Mg", "4i", 0, 0.5, 0.3705], ["Cu", "1c", 0.5, 0.5, 0], ["In", "1d", 0.5, 0.5, 0.5], ["In", "2h", 0.5, 0.5, 0.241]], "relaxed_in": "r²SCAN", "starting_structure": "a calculated one from the Alexandria database"}, "ground_state": {"method": "r²SCAN", "program": "our DFT code", "energy_above_hull_meV_per_atom": 36, "magnetic_order": "none"}, "notes_on_the_results": {"notes": ["Within 1.5 eV of the Fermi level the density of states, per eV and atom and averaged over about 0.1 eV, is highest (0.41) at +0.80 eV. Within 1.5 eV of the Fermi level it is lowest (0.32) at −1.35 eV.", "The rest of the states lies in shells that aren't named, such as most elements' outer s, or in no orbital, as between the atoms. At the Fermi level it is so large that the named shells are a poor description. Most metals' empty p shells aren't projected on, so their neighbours' counts and shares take in part of that weight."]}, "run_times": {"this_property": ["Our DFT code, r²SCAN single point with density of states (16 atoms, 192 k-points, 900-point k-mesh for the density of states): 30 s on 16 vCPUs (AMD EPYC)."]}}